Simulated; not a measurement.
{"formula": "BaSnSi3O9", "space_group": "P-6c2", "property": "large polarons", "method": {"name": "r²SCAN, by Fröhlich's model and Feynman's solution of it, from the band masses, the Born charges and the vibrations at Γ", "program": "dft", "known_error": "In our tests on six simple semiconductors and halides, the electrons' coupling lay within 20% of the value that follows from measurements in five (listed by Devreese, arXiv:cond-mat/0004497) and was half of it in CuCl (whose measured phonon we took from memory), and holes, edges of d or f bands and compounds of Pb, Bi or Po weren't tested."}, "notes": ["Spin–orbit coupling is left out. Where the edge is made of the p, d or f levels of Sn, it can change a mass severalfold, and the other values change with the mass.", "Masses are in electron masses, at the polar phonons' energy from each band edge, and α is the Fröhlich coupling. The model leaves out short-range forces, which can trap a carrier whatever its α.", "The remaining notes are on the crystal's structure and ground state.", "The gap in r²SCAN is typically 20 to 30% too narrow, by our tests."], "values": {"electron_frohlich_coupling": 2.9, "electron_polaron_binding_meV": 161, "electron_polaron_mass_m_e": 0.94, "hole_frohlich_coupling": null, "hole_polaron_binding_meV": null, "hole_polaron_mass_m_e": null, "mean_longitudinal_polar_phonon_meV": 53}, "structure": {"cell": {"a": 6.753, "c": 9.888}, "sites": [["Ba", "2a", 0, 0, 0], ["Sn", "2c", "1/3", "2/3", 0], ["Si", "6k", 0.4479, 0.0503, 0.25], ["O", "6k", 0.4174, 0.2774, 0.25], ["O", "12l", 0.0873, 0.41, 0.1144]], "relaxed_in": "r²SCAN", "starting_structure": "a measured one from the Crystallography Open Database"}, "ground_state": {"method": "r²SCAN", "program": "dft", "energy_above_hull_meV_per_atom": 0, "magnetic_order": "none"}, "notes_on_the_results": {"notes": ["ε∞ is 2.75 and ε₀ is 7.51, and 1/ε∞ − 1/ε₀, as a mean over directions, is 0.230. The longitudinal polar modes that screen most lie between 16 and 136 meV. One mean stands for them only roughly.", "Electrons, at Γ: the conductivity mass is 0.51, and α uses ⟨√m⟩² = 0.52. Summed over the polar modes, α is 2.90, and with a mean phonon of 53 meV the length √(ħ/2mω) is 11.8 Å. The polaron is bound by 161 meV, and its mass is 0.94.", "Holes, at M: the conductivity mass is 3.1, and α uses ⟨√m⟩² = 4.6. Summed over the polar modes, α is 8.45, and with a mean phonon of 54 meV the length √(ħ/2mω) is 3.9 Å. The polaron is bound by 570 meV, and its mass is 1800. With the band's anisotropy, the coupling is taken to add to the polaron's mass as α = 14.02 would in a round band. By direction and band, the masses run from about 1.7 to 70 or more, so one mass stands for them only roughly. The polaron's binding and mass are unsure, since so strongly coupled a carrier may well trap itself and hop, which a large polaron's model doesn't describe. None of these numbers for the holes counts as a value, since in r²SCAN another valley, or a flat stretch of the band, lies within 0.05 eV of their edge, and the model leaves that out."]}, "run_times": {"this_property": ["r²SCAN DFPT Γ-point phonons, permittivity and Born charges with their ground state (28 atoms, 48 k-points): 6.5 min on 16 vCPUs (AMD EPYC).", "r²SCAN single point with band energies, 2 runs (28 atoms, 48 k-points): 13 s (bands at 49 k-points) and 17 s (bands at 42 k-points) on 16 vCPUs (AMD EPYC).", "r²SCAN single point with band energies, 2 runs (28 atoms, 48 k-points, bands at 3 k-points): 25 to 37 s each on 4 vCPUs (Intel Xeon).", "Together these used 1.9 vCPU-hours."]}}